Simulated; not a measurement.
{"formula": "Ba2CaMg3", "space_group": "P4/mmm", "property": "relaxed structure and formation energy", "method": {"name": "r²SCAN", "program": "dft", "known_error": "On alloys and other crystals with few anions or none in our tests, it missed measured formation enthalpies by 0.05 eV per atom and volumes by 1.5% on average. Its competing phases and elements may have used any of our builds. Put on one zero, their energies agreed within 0.13 meV per atom in nine of ten, but about one magnetic run in fifty ended in another state."}, "notes": ["A learned potential took the relaxation's first steps, and DFT finished it. No distortion of lower symmetry was looked for, except any that an order of spins or orbitals brings, so the crystal may be unstable against one.", "The hull is built from a list of measured and predicted phases of these elements, in the same method. Most of those were relaxed by a learned potential and then loosely by DFT, which in a few left the potential's cell as it was.", "The states at the Fermi level are averaged over about 0.1 eV.", "A label such as Mg1 counts that element's sites, in the structure's order.", "The formation energy is relative to bcc Ba, fcc Ca and hcp Mg.", "Our list of phases has no other structure of this formula, so none was compared."], "values": {"formation_energy_eV_per_atom": -0.053, "energy_above_hull_meV_per_atom": 37, "cohesive_energy_eV_per_atom": 1.93, "band_gap_eV": 0.0, "states_at_fermi_level_per_eV_per_atom": 0.77, "unenhanced_sommerfeld_coefficient_mJ_per_K2_per_mol_of_atoms": 1.81, "density_g_per_cm3": 2.81, "volume_Å3_per_atom": 38.14, "magnetic_order": "none", "dimensions_of_bonding": 3, "is_polar": false, "nearest_neighbours_Å": {"Ca–Mg": 3.46, "Ba–Mg": 3.77}, "neighbours": {"Ba": "8 Mg (4 at 3.77 and 4 at 3.81 Å), 1 Ca at 4.14 Å and 4 Ba at 4.21 Å", "Ca": "8 Mg at 3.46 Å and 2 Ba at 4.14 Å", "Mg1": "8 Ba at 3.77 Å", "Mg2": "4 Ca at 3.46 Å, 1 Mg at 3.53 Å and 4 Ba at 3.81 Å"}, "lowest_mixture_of_other_formulas": [{"formula": "CaMg2", "space_group": "P6_3/mmc", "share_of_atoms": 0.5, "formation_energy_eV_per_atom": -0.131, "structure_is_from": "the Materials Project"}, {"formula": "BaMg2", "space_group": "P6_3/mmc", "share_of_atoms": 0.25, "formation_energy_eV_per_atom": -0.097, "structure_is_from": "the Materials Project"}, {"formula": "Ba", "share_of_atoms": 0.25}], "energy_above_that_mixture_meV_per_atom": 37}, "structure": {"cell": {"a": 4.21, "c": 12.912}, "sites": [["Ba", "2g", 0, 0, 0.3208], ["Ca", "1a", 0, 0, 0], ["Mg", "1d", 0.5, 0.5, 0.5], ["Mg", "2h", 0.5, 0.5, 0.1366]], "relaxed_in": "r²SCAN", "before_relaxation": {"source": "a calculated one from the Alexandria database", "space_group": "P4/mmm", "cell": {"a": 4.228, "c": 12.694}, "sites": [["Ba", "2g", 0, 0, 0.3202], ["Ca", "1a", 0, 0, 0], ["Mg", "1d", 0.5, 0.5, 0.5], ["Mg", "2h", 0.5, 0.5, 0.1375]]}}, "notes_on_the_results": {"notes": ["The relaxed crystal is itself among the listed phases, one from Alexandria.", "No lower state came from starting with parallel or opposed spins."]}, "run_times": {"relaxation_and_ground_state": ["The learned potential PET-MAD, first guess at the structure, which DFT may not use (6 atoms): 12 s on 4 vCPUs (AMD EPYC).", "r²SCAN single point, 9 runs: from 7 s (6 atoms, 144 k-points, light settings) to 18 s (12 atoms, 72 k-points, spin-polarised, light settings) on 4 vCPUs (AMD EPYC), summing to 2.1 min.", "r²SCAN relaxation (6 atoms, 144 k-points, 6 steps): 18 s on 4 vCPUs (AMD EPYC).", "r²SCAN relaxation (6 atoms, 392 k-points, 6 steps): 11 s on 16 vCPUs (AMD EPYC).", "r²SCAN single point with band energies (6 atoms, 196 k-points, bands at 121 k-points): 13 s on 4 vCPUs (AMD EPYC).", "Together these used 14 vCPU-minutes."]}}